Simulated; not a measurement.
{"formula": "Li3Fe2(PO4)3", "space_group": "R-3", "property": "band gap", "method": {"name": "HSE06, without phonons or spin–orbit coupling", "program": "dft", "known_error": "In our tests on 44 magnetic insulators of 3d metals, HSE06 missed the measured gap, mostly an edge of absorption, by 0.7 eV on average, and was usually too wide."}, "notes": ["The least direct gap is taken within one spin.", "HSE06's band edges were sought on its k-mesh, at points where the ground state's bands lie at or near their edges, and where its own levels pointed to a narrower gap. So a place that symmetry doesn't fix is usually taken from those bands, and is only rough.", "Excitations within a partly filled d shell can absorb light far below this gap.", "Coordinates of k are in the reciprocal axes of the conventional cell.", "The remaining notes are on the crystal's structure and ground state.", "A real form can lie above another if it is made at high pressure or temperature. DFT can also misrank two forms, as r²SCAN puts rutile above anatase, and hcp Co above bcc.", "r²SCAN+U can choose the wrong magnetic order, or give one to a crystal that really has none."], "caution": "The crystal's structure or ground state is in some doubt; see the notes after the results.", "structure": {"cell": {"a": 8.336, "c": 22.517}, "sites": [["Li", "18f", 0.0206, 0.3825, 0.2147], ["Fe", "6c", 0, 0, 0.151], ["Fe", "6c", 0, 0, 0.3537], ["P", "18f", -0.0004, 0.7086, 0.25], ["O", "18f", 0.0031, 0.1981, 0.6932], ["O", "18f", 0.0506, 0.8362, 0.5882], ["O", "18f", 0.0927, 0.8545, 0.1986], ["O", "18f", 0.0973, 0.8655, 0.8974]], "relaxed_in": "r²SCAN+U (U = 2.5 eV on Fe)", "starting_structure": "a measured one from the Crystallography Open Database"}, "values": {"band_gap_eV": 3.7, "gap_type": "between opposite spins", "valence_top_at": "near k = (0.01, 0.32, 1.35)", "conduction_bottom_at": "near k = (0.33, 0.33, 0.43)", "least_direct_gap_eV": 3.85, "least_direct_gap_at": "zone-boundary point k = (0.5, 0, 0.5)", "sizes_of_the_largest_moments_within_atomic_spheres_μB": {"Fe": 4.11}}, "ground_state": {"method": "r²SCAN+U", "program": "dft", "energy_above_hull_meV_per_atom": 6, "band_gap_eV": 2.62, "magnetic_order": "ferrimagnetic"}, "notes_on_the_results": {"notes": ["The valence top is in the spin of the positive moments, and the conduction bottom in the other.", "At their nearest, the two edges' k-points lie 0.30 Å⁻¹ apart.", "The remaining notes are on the crystal's structure and ground state.", "The crystal lies 6 meV per atom above another structure of this formula, one from the Materials Project in space group P2_1/c.", "Its opposed Fe moments are equal, as in an antiferromagnet, and it counts as ferrimagnetic only because no symmetry relates their sites."]}, "run_times": {"this_property": ["HSE06 single point with band energies (40 atoms, 16 k-points, bands at 4 k-points, spin-polarised): 1.7 min on 16 vCPUs (AMD EPYC)."]}}